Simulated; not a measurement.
{"material": "amorphous Hf₂Y₂O₇ on GaN", "family": "amorphous insulators on GaN and silicon carbide", "design": {"channel": "GaN", "host": "Y", "guest": "Hf", "share": 0.5, "nitrogen": 0}, "what": "one periodic stack of amorphous Hf₂Y₂O₇ and GaN(0001), with two interfaces", "formula": "Ga120Hf18Y18H18N120O72", "method": "Quenched from the melt with the learned potential PET-MAD, and partly relaxed in r²SCAN with the channel's inner planes held. The barriers use this stack's line-up, HSE06 edges for the channel, and dielectric-dependent PBE0 edges for the vibrating glass. The channel is two mirrored halves, whose backs are capped with hydrogen and face each other across a gap.", "check_against_measurements": {"summary": "Barriers for holes were compared with 18 photoemission values from three groups, mostly of simple oxides on GaN. A change of insulator within one group's values was 0.63 eV off, against 1.03 eV for predicting no change, but among the metal oxides alone it was hardly better than predicting no change. Barriers for electrons failed the same check (1.6 eV off, no better than no change), and oxynitrides, the interface's own dipole and the other properties are unchecked.", "properties": {"barrier for holes": {"bar": "missed, with an error in a change of 0.63 eV, where 0.5 was allowed and predicting no change gives 1.03", "least_change_taken_as_resolved": "0.65 eV"}}, "failed": {"barrier for electrons": "an error in a change of 1.63 eV, against a bar of 0.50 and 1.60 for predicting no change"}}, "known_limit": "Against 12 measured cases on GaN and SiC, ten of this method's conduction edges were within about 0.8 eV, as often high as low. MgO's was about 3 eV too low, and that of an oxide of Al and Ti 1.5 eV too high. So a change in the barrier for electrons between insulators was no better than predicting none.", "caveats": ["By our own rule, a cell is partly crystallised if its cations' strongest Bragg peak is over half a perfect crystal's. Glassy ones have 0.15 to 0.4 of it, and some lie between.", "The hybrid's gaps of these glasses can miss those of real films by about 2 eV either way. Silica's is 9.9 eV against a measured 8.9 (Afanas'ev and Stesmans, 2000), and MgO's barriers on GaN are 2.3 eV for holes and 0.1 for electrons, against a measured 1.2 and 2.8 (Supardan and colleagues, 2019)."], "against_photoemission": "This very pair wasn't compared. In the check's HfO₂ on GaN, the barrier for holes is 0.31 eV above the median of 2 series of measurements (whose values span 1.3 eV). This design may miss by another amount.", "quench_ps": 13.8, "partly_crystallised": false, "strongest_bragg_peak_of_the_cations": 0.401, "barriers_ev": {"electrons": 2.196, "holes": 0.834}, "r2scan_gap_at_one_k_point_ev": 2.406, "largest_force_left_ev_angstrom": 0.114, "structure_from_learned_potential": {"lattice_angstrom": [[9.567, 5.524, 0.0], [-9.567, 5.524, 0.0], [0.0, 0.0, 45.234]], "sites_fractional": [["Ga", 0.0063, 0.5076, 0.6208], ["Ga", 0.1673, 0.836, 0.6204], ["Ga", 0.0048, 0.006, 0.62], ["Ga", 0.1708, 0.3402, 0.6208], ["Ga", 0.3373, 0.6734, 0.6217], ["Ga", 0.338, 0.1773, 0.6201], ["Ga", 0.4994, 0.5092, 0.6179], ["Ga", 0.6703, 0.8393, 0.6205], ["Ga", 0.5065, 0.0045, 0.6203], ["Ga", 0.6696, 0.3338, 0.6176], ["Ga", 0.8263, 0.6589, 0.6207], ["Ga", 0.8393, 0.1744, 0.6199], ["N", 0.1723, 0.6729, 0.6062], ["N", 0.3372, 0.0062, 0.6075], ["N", 0.1698, 0.1735, 0.6061], ["N", 0.3316, 0.5063, 0.6056], ["N", 0.5027, 0.8367, 0.6065], ["N", 0.5039, 0.3419, 0.6054], ["N", 0.6685, 0.6731, 0.6054], ["N", 0.8371, 0.0058, 0.6065], ["N", 0.67, 0.167, 0.605], ["N", 0.8381, 0.5014, 0.6058], ["N", 0.9973, 0.832, 0.6073], ["N", 0.0058, 0.3406, 0.6061], ["Ga", 0.1677, 0.6673, 0.5631], ["Ga", 0.334, 0.0008, 0.5634], ["Ga", 0.167, 0.1679, 0.5629], ["Ga", 0.3323, 0.5008, 0.5627], ["Ga", 0.5001, 0.8332, 0.5631], ["Ga", 0.5001, 0.3342, 0.5625], ["Ga", 0.6673, 0.6679, 0.5625], ["Ga", 0.8337, 0.0007, 0.5631], ["Ga", 0.6671, 0.166, 0.5623], ["Ga", 0.8347, 0.5007, 0.5627], ["Ga", 0.9994, 0.8328, 0.5635], ["Ga", 0.001, 0.3345, 0.563], ["N", 0.0, 0.5, 0.5487], ["N", 0.1667, 0.8333, 0.5487], ["N", 0.0, 0.0, 0.5487], ["N", 0.1667, 0.3333, 0.5487], ["N", 0.3333, 0.6667, 0.5487], ["N", 0.3333, 0.1667, 0.5487], ["N", 0.5, 0.5, 0.5487], ["N", 0.6667, 0.8333, 0.5487], ["N", 0.5, 0.0, 0.5487], ["N", 0.6667, 0.3333, 0.5487], ["N", 0.8333, 0.6667, 0.5487], ["N", 0.8333, 0.1667, 0.5487], ["Ga", 0.0, 0.5, 0.5054], ["Ga", 0.1667, 0.8333, 0.5054], ["Ga", 0.0, 0.0, 0.5054], ["Ga", 0.1667, 0.3333, 0.5054], ["Ga", 0.3333, 0.6667, 0.5054], ["Ga", 0.3333, 0.1667, 0.5054], ["Ga", 0.5, 0.5, 0.5054], ["Ga", 0.6667, 0.8333, 0.5054], ["Ga", 0.5, 0.0, 0.5054], ["Ga", 0.6667, 0.3333, 0.5054], ["Ga", 0.8333, 0.6667, 0.5054], ["Ga", 0.8333, 0.1667, 0.5054], ["N", 0.1667, 0.6667, 0.4913], ["N", 0.3333, 1.0, 0.4913], ["N", 0.1667, 0.1667, 0.4913], ["N", 0.3333, 0.5, 0.4913], ["N", 0.5, 0.8333, 0.4913], ["N", 0.5, 0.3333, 0.4913], ["N", 0.6667, 0.6667, 0.4913], ["N", 0.8333, 1.0, 0.4913], ["N", 0.6667, 0.1667, 0.4913], ["N", 0.8333, 0.5, 0.4913], ["N", 0.0, 0.8333, 0.4913], ["N", 1.0, 0.3333, 0.4913], ["Ga", 0.1667, 0.6667, 0.448], ["Ga", 0.3333, 1.0, 0.448], ["Ga", 0.1667, 0.1667, 0.448], ["Ga", 0.3333, 0.5, 0.448], ["Ga", 0.5, 0.8333, 0.448], ["Ga", 0.5, 0.3333, 0.448], ["Ga", 0.6667, 0.6667, 0.448], ["Ga", 0.8333, 1.0, 0.448], ["Ga", 0.6667, 0.1667, 0.448], ["Ga", 0.8333, 0.5, 0.448], ["Ga", 0.0, 0.8333, 0.448], ["Ga", 1.0, 0.3333, 0.448], ["N", 0.0, 0.5, 0.4339], ["N", 0.1667, 0.8333, 0.4339], ["N", 0.0, 0.0, 0.4339], ["N", 0.1667, 0.3333, 0.4339], ["N", 0.3333, 0.6667, 0.4339], ["N", 0.3333, 0.1667, 0.4339], ["N", 0.5, 0.5, 0.4339], ["N", 0.6667, 0.8333, 0.4339], ["N", 0.5, 0.0, 0.4339], ["N", 0.6667, 0.3333, 0.4339], ["N", 0.8333, 0.6667, 0.4339], ["N", 0.8333, 0.1667, 0.4339], ["Ga", 0.0, 0.5, 0.3906], ["Ga", 0.1667, 0.8333, 0.3906], ["Ga", 0.0, 0.0, 0.3906], ["Ga", 0.1667, 0.3333, 0.3906], ["Ga", 0.3333, 0.6667, 0.3906], ["Ga", 0.3333, 0.1667, 0.3906], ["Ga", 0.5, 0.5, 0.3906], ["Ga", 0.6667, 0.8333, 0.3906], ["Ga", 0.5, 0.0, 0.3906], ["Ga", 0.6667, 0.3333, 0.3906], ["Ga", 0.8333, 0.6667, 0.3906], ["Ga", 0.8333, 0.1667, 0.3906], ["N", 0.1667, 0.6667, 0.3765], ["N", 0.3333, 1.0, 0.3765], ["N", 0.1667, 0.1667, 0.3765], ["N", 0.3333, 0.5, 0.3765], ["N", 0.5, 0.8333, 0.3765], ["N", 0.5, 0.3333, 0.3765], ["N", 0.6667, 0.6667, 0.3765], ["N", 0.8333, 1.0, 0.3765], ["N", 0.6667, 0.1667, 0.3765], ["N", 0.8333, 0.5, 0.3765], ["N", 0.0, 0.8333, 0.3765], ["N", 1.0, 0.3333, 0.3765], ["H", 0.3333, 1.0, 0.3539], ["H", 0.1667, 0.1667, 0.3539], ["H", 0.3333, 0.5, 0.3539], ["H", 0.5, 0.8333, 0.3539], ["H", 0.6667, 0.6667, 0.3539], ["H", 0.6667, 0.1667, 0.3539], ["H", 0.8333, 0.5, 0.3539], ["H", 0.0, 0.8333, 0.3539], ["H", 1.0, 0.3333, 0.3539], ["Ga", 0.9997, 0.4984, 0.0074], ["Ga", 0.1668, 0.8358, 0.0041], ["Ga", 0.997, 0.9972, 0.9999], ["Ga", 0.1697, 0.3323, 0.9973], ["Ga", 0.332, 0.6656, 0.9998], ["Ga", 0.3323, 0.1682, 0.9972], ["Ga", 0.5004, 0.4988, 0.9969], ["Ga", 0.6635, 0.83, 0.0001], ["Ga", 0.4954, 0.9966, 0.0012], ["Ga", 0.6615, 0.3283, 0.9985], ["Ga", 0.8299, 0.6641, 0.0014], ["Ga", 0.8261, 0.1573, 0.9983], ["N", 0.1644, 0.6653, 0.016], ["N", 0.3344, 0.0053, 0.0151], ["N", 0.1655, 0.1655, 0.0132], ["N", 0.3337, 0.4983, 0.0126], ["N", 0.4963, 0.8314, 0.015], ["N", 0.4992, 0.3338, 0.0134], ["N", 0.663, 0.6623, 0.0139], ["N", 0.8312, 0.9969, 0.0146], ["N", 0.665, 0.1651, 0.0135], ["N", 0.83, 0.4951, 0.0139], ["N", 0.9951, 0.83, 0.0151], ["N", 0.9986, 0.3285, 0.012], ["Ga", 0.1682, 0.6677, 0.0589], ["Ga", 0.3348, 0.0026, 0.0578], ["Ga", 0.1673, 0.1664, 0.0565], ["Ga", 0.3341, 0.4996, 0.0564], ["Ga", 0.4998, 0.8333, 0.0575], ["Ga", 0.4994, 0.3335, 0.0565], ["Ga", 0.665, 0.6658, 0.0571], ["Ga", 0.833, 0.9992, 0.0572], ["Ga", 0.6667, 0.1667, 0.0569], ["Ga", 0.831, 0.4991, 0.0581], ["Ga", 0.9989, 0.8335, 0.0579], ["Ga", 0.0001, 0.3301, 0.0573], ["N", 0.0, 0.5, 0.0716], ["N", 0.1667, 0.8333, 0.0716], ["N", 0.0, 0.0, 0.0716], ["N", 0.1667, 0.3333, 0.0716], ["N", 0.3333, 0.6667, 0.0716], ["N", 0.3333, 0.1667, 0.0716], ["N", 0.5, 0.5, 0.0716], ["N", 0.6667, 0.8333, 0.0716], ["N", 0.5, 0.0, 0.0716], ["N", 0.6667, 0.3333, 0.0716], ["N", 0.8333, 0.6667, 0.0716], ["N", 0.8333, 0.1667, 0.0716], ["Ga", 0.0, 0.5, 0.1148], ["Ga", 0.1667, 0.8333, 0.1148], ["Ga", 0.0, 0.0, 0.1148], ["Ga", 0.1667, 0.3333, 0.1148], ["Ga", 0.3333, 0.6667, 0.1148], ["Ga", 0.3333, 0.1667, 0.1148], ["Ga", 0.5, 0.5, 0.1148], ["Ga", 0.6667, 0.8333, 0.1148], ["Ga", 0.5, 0.0, 0.1148], ["Ga", 0.6667, 0.3333, 0.1148], ["Ga", 0.8333, 0.6667, 0.1148], ["Ga", 0.8333, 0.1667, 0.1148], ["N", 0.1667, 0.6667, 0.129], ["N", 0.3333, 1.0, 0.129], ["N", 0.1667, 0.1667, 0.129], ["N", 0.3333, 0.5, 0.129], ["N", 0.5, 0.8333, 0.129], ["N", 0.5, 0.3333, 0.129], ["N", 0.6667, 0.6667, 0.129], ["N", 0.8333, 1.0, 0.129], ["N", 0.6667, 0.1667, 0.129], ["N", 0.8333, 0.5, 0.129], ["N", 0.0, 0.8333, 0.129], ["N", 1.0, 0.3333, 0.129], ["Ga", 0.1667, 0.6667, 0.1722], ["Ga", 0.3333, 1.0, 0.1722], ["Ga", 0.1667, 0.1667, 0.1722], ["Ga", 0.3333, 0.5, 0.1722], ["Ga", 0.5, 0.8333, 0.1722], ["Ga", 0.5, 0.3333, 0.1722], ["Ga", 0.6667, 0.6667, 0.1722], ["Ga", 0.8333, 1.0, 0.1722], ["Ga", 0.6667, 0.1667, 0.1722], ["Ga", 0.8333, 0.5, 0.1722], ["Ga", 0.0, 0.8333, 0.1722], ["Ga", 1.0, 0.3333, 0.1722], ["N", 0.0, 0.5, 0.1864], ["N", 0.1667, 0.8333, 0.1864], ["N", 0.0, 0.0, 0.1864], ["N", 0.1667, 0.3333, 0.1864], ["N", 0.3333, 0.6667, 0.1864], ["N", 0.3333, 0.1667, 0.1864], ["N", 0.5, 0.5, 0.1864], ["N", 0.6667, 0.8333, 0.1864], ["N", 0.5, 0.0, 0.1864], ["N", 0.6667, 0.3333, 0.1864], ["N", 0.8333, 0.6667, 0.1864], ["N", 0.8333, 0.1667, 0.1864], ["Ga", 0.0, 0.5, 0.2297], ["Ga", 0.1667, 0.8333, 0.2297], ["Ga", 0.0, 0.0, 0.2297], ["Ga", 0.1667, 0.3333, 0.2297], ["Ga", 0.3333, 0.6667, 0.2297], ["Ga", 0.3333, 0.1667, 0.2297], ["Ga", 0.5, 0.5, 0.2297], ["Ga", 0.6667, 0.8333, 0.2297], ["Ga", 0.5, 0.0, 0.2297], ["Ga", 0.6667, 0.3333, 0.2297], ["Ga", 0.8333, 0.6667, 0.2297], ["Ga", 0.8333, 0.1667, 0.2297], ["N", 0.1667, 0.6667, 0.2438], ["N", 0.3333, 1.0, 0.2438], ["N", 0.1667, 0.1667, 0.2438], ["N", 0.3333, 0.5, 0.2438], ["N", 0.5, 0.8333, 0.2438], ["N", 0.5, 0.3333, 0.2438], ["N", 0.6667, 0.6667, 0.2438], ["N", 0.8333, 1.0, 0.2438], ["N", 0.6667, 0.1667, 0.2438], ["N", 0.8333, 0.5, 0.2438], ["N", 0.0, 0.8333, 0.2438], ["N", 1.0, 0.3333, 0.2438], ["H", 0.3333, 1.0, 0.2664], ["H", 0.1667, 0.1667, 0.2664], ["H", 0.3333, 0.5, 0.2664], ["H", 0.5, 0.8333, 0.2664], ["H", 0.6667, 0.6667, 0.2664], ["H", 0.6667, 0.1667, 0.2664], ["H", 0.8333, 0.5, 0.2664], ["H", 0.0, 0.8333, 0.2664], ["H", 1.0, 0.3333, 0.2664], ["O", 0.1839, 0.0129, 0.7141], ["O", 0.9696, 0.2627, 0.8955], ["O", 0.6975, 0.2729, 0.8508], ["Y", 0.8544, 0.5199, 0.7423], ["O", 0.6286, 0.2795, 0.766], ["O", 0.738, 0.7009, 0.8228], ["O", 0.3553, 0.8485, 0.709], ["O", 0.2954, 0.6697, 0.9613], ["O", 0.8585, 0.2154, 0.6599], ["O", 0.7383, 0.9177, 0.779], ["Y", 0.7794, 0.1494, 0.873], ["Hf", 0.5167, 0.5641, 0.8188], ["O", 0.9934, 0.1931, 0.7115], ["O", 0.7604, 0.9705, 0.8414], ["Y", 0.5083, 0.046, 0.7558], ["O", 0.888, 0.5007, 0.7893], ["Hf", 0.4956, 0.3381, 0.7499], ["Hf", 0.8645, 0.0575, 0.7441], ["O", 0.3554, 0.6875, 0.664], ["O", 0.5018, 0.6972, 0.7901], ["O", 0.1778, 0.8312, 0.6613], ["O", 0.4762, 0.5176, 0.6583], ["Hf", 0.2742, 0.8921, 0.8191], ["O", 0.1139, 0.7064, 0.9156], ["Y", 0.3433, 0.0233, 0.6849], ["Y", 0.6577, 0.709, 0.7549], ["O", 0.1337, 0.5402, 0.8651], ["O", 0.8247, 0.4857, 0.9031], ["O", 0.5085, 0.49, 0.955], ["Y", 0.7595, 0.7989, 0.8729], ["O", 0.4546, 0.8244, 0.9104], ["O", 0.3181, 0.9992, 0.9116], ["Hf", 0.5905, 0.8747, 0.8141], ["O", 0.63, 0.122, 0.9097], ["O", 0.0164, 0.0458, 0.7651], ["Y", 0.5777, 0.4229, 0.6811], ["O", 0.0404, 0.7008, 0.7212], ["O", 0.1772, 0.8573, 0.9644], ["Y", 0.7773, 0.2797, 0.804], ["O", 0.7792, 0.6236, 0.6605], ["Hf", 0.3335, 0.3558, 0.9275], ["O", 0.3008, 0.9234, 0.7742], ["Y", 0.1355, 0.3358, 0.8642], ["O", 0.3383, 0.0768, 0.8374], ["Y", 0.9408, 0.0873, 0.8093], ["O", 0.9717, 0.8606, 0.891], ["Hf", 0.167, 0.6911, 0.6918], ["O", 0.3728, 0.3689, 0.7124], ["O", 0.872, 0.1939, 0.7739], ["Y", 0.3611, 0.6788, 0.8746], ["O", 0.5234, 0.0024, 0.6622], ["O", 0.647, 0.0111, 0.7206], ["Hf", 0.6401, 0.9605, 0.9341], ["O", 0.3547, 0.1959, 0.9568], ["O", 0.5278, 0.3911, 0.8368], ["Y", 0.1846, 0.0129, 0.877], ["O", 0.639, 0.8219, 0.9608], ["O", 0.072, 0.8363, 0.8044], ["O", 0.039, 0.5293, 0.6615], ["O", 0.3367, 0.2123, 0.7771], ["Hf", 0.0191, 0.6183, 0.8777], ["Hf", 0.4906, 0.157, 0.931], ["Hf", 0.8879, 0.6669, 0.8075], ["O", 0.8614, 0.7098, 0.7647], ["O", 0.3231, 0.4771, 0.8962], ["O", 0.1513, 0.8015, 0.8567], ["O", 0.8568, 0.5686, 0.8483], ["O", 0.6695, 0.5968, 0.8949], ["O", 0.3406, 0.1939, 0.6607], ["O", 0.5497, 0.4954, 0.7781], ["Hf", 0.6733, 0.4204, 0.8689], ["O", 0.1772, 0.3232, 0.9561], ["Hf", 0.0083, 0.3576, 0.6874], ["O", 0.6527, 0.3288, 0.9575], ["Hf", 0.6836, 0.5029, 0.9329], ["O", 0.5867, 0.0439, 0.7993], ["O", 0.013, 0.0094, 0.6605], ["Hf", 0.3305, 0.2429, 0.8194], ["O", 0.4826, 0.9922, 0.9593], ["Y", 0.8518, 0.8235, 0.6811], ["O", 0.9368, 0.2534, 0.8337], ["O", 0.1777, 0.3558, 0.6633], ["Hf", 0.5329, 0.8504, 0.6908], ["Hf", 0.2969, 0.8144, 0.9369], ["O", 0.396, 0.8196, 0.8329], ["O", 0.9932, 0.9855, 0.9594], ["Y", 0.6876, 0.1919, 0.6899], ["Y", 0.0015, 0.8189, 0.9372], ["O", 0.187, 0.1921, 0.9025], ["O", 0.6527, 0.3107, 0.6573], ["O", 0.7766, 0.9704, 0.9037], ["O", 0.5034, 0.6809, 0.714], ["O", 0.1809, 0.521, 0.7087], ["O", 0.6612, 0.5047, 0.7247], ["O", 0.8624, 0.3676, 0.7114], ["O", 0.8092, 0.125, 0.9582], ["O", 0.5184, 0.3268, 0.906], ["Y", 0.1647, 0.1713, 0.6919], ["Y", 0.9892, 0.1475, 0.9311], ["O", 0.5408, 0.7069, 0.8505], ["O", 0.826, 0.6483, 0.96], ["O", 0.5054, 0.1929, 0.7146], ["O", 0.1346, 0.1431, 0.8381], ["Y", 0.0936, 0.898, 0.7552], ["Hf", 0.3517, 0.5204, 0.6909], ["O", 0.312, 0.418, 0.8258], ["O", 0.6775, 0.8494, 0.6619], ["O", 0.8034, 0.8693, 0.7224]]}, "structure_after_r2scan": {"lattice_angstrom": [[9.567, 5.524, 0.0], [-9.567, 5.524, 0.0], [0.0, 0.0, 45.234]], "sites_fractional": [["Ga", 0.0059, 0.5053, 0.621], ["Ga", 0.1672, 0.8332, 0.6206], ["Ga", 0.0051, 0.0053, 0.6197], ["Ga", 0.1703, 0.3379, 0.621], ["Ga", 0.3371, 0.671, 0.6218], ["Ga", 0.3371, 0.1741, 0.6203], ["Ga", 0.4989, 0.5066, 0.618], ["Ga", 0.6704, 0.8372, 0.6209], ["Ga", 0.5059, 0.0019, 0.6205], ["Ga", 0.6688, 0.3315, 0.6181], ["Ga", 0.8272, 0.6583, 0.6207], ["Ga", 0.8387, 0.1723, 0.6202], ["N", 0.172, 0.6705, 0.6063], ["N", 0.3369, 0.0035, 0.6075], ["N", 0.1703, 0.1724, 0.6059], ["N", 0.3313, 0.5043, 0.6057], ["N", 0.5027, 0.8346, 0.6066], ["N", 0.5033, 0.3395, 0.6056], ["N", 0.6682, 0.6711, 0.6054], ["N", 0.8367, 0.0042, 0.6065], ["N", 0.6695, 0.1652, 0.6053], ["N", 0.8376, 0.4995, 0.606], ["N", 0.9981, 0.8312, 0.6073], ["N", 0.0053, 0.3386, 0.6063], ["Ga", 0.1677, 0.667, 0.5633], ["Ga", 0.334, 0.0005, 0.5636], ["Ga", 0.1672, 0.1679, 0.5629], ["Ga", 0.3322, 0.5006, 0.5628], ["Ga", 0.5002, 0.8331, 0.5633], ["Ga", 0.5001, 0.334, 0.5627], ["Ga", 0.6673, 0.6678, 0.5627], ["Ga", 0.8334, 0.0005, 0.5632], ["Ga", 0.667, 0.1659, 0.5626], ["Ga", 0.8346, 0.5004, 0.5629], ["Ga", 0.9995, 0.8326, 0.5635], ["Ga", 0.001, 0.3343, 0.5632], ["N", 0.0, 0.5, 0.5487], ["N", 0.1667, 0.8333, 0.5487], ["N", 0.0, 0.0, 0.5487], ["N", 0.1667, 0.3333, 0.5487], ["N", 0.3333, 0.6667, 0.5487], ["N", 0.3333, 0.1667, 0.5487], ["N", 0.5, 0.5, 0.5487], ["N", 0.6667, 0.8333, 0.5487], ["N", 0.5, 0.0, 0.5487], ["N", 0.6667, 0.3333, 0.5487], ["N", 0.8333, 0.6667, 0.5487], ["N", 0.8333, 0.1667, 0.5487], ["Ga", 0.0, 0.5, 0.5054], ["Ga", 0.1667, 0.8333, 0.5054], ["Ga", 0.0, 0.0, 0.5054], ["Ga", 0.1667, 0.3333, 0.5054], ["Ga", 0.3333, 0.6667, 0.5054], ["Ga", 0.3333, 0.1667, 0.5054], ["Ga", 0.5, 0.5, 0.5054], ["Ga", 0.6667, 0.8333, 0.5054], ["Ga", 0.5, 0.0, 0.5054], ["Ga", 0.6667, 0.3333, 0.5054], ["Ga", 0.8333, 0.6667, 0.5054], ["Ga", 0.8333, 0.1667, 0.5054], ["N", 0.1667, 0.6667, 0.4913], ["N", 0.3333, 1.0, 0.4913], ["N", 0.1667, 0.1667, 0.4913], ["N", 0.3333, 0.5, 0.4913], ["N", 0.5, 0.8333, 0.4913], ["N", 0.5, 0.3333, 0.4913], ["N", 0.6667, 0.6667, 0.4913], ["N", 0.8333, 1.0, 0.4913], ["N", 0.6667, 0.1667, 0.4913], ["N", 0.8333, 0.5, 0.4913], ["N", 0.0, 0.8333, 0.4913], ["N", 1.0, 0.3333, 0.4913], ["Ga", 0.1667, 0.6667, 0.448], ["Ga", 0.3333, 1.0, 0.448], ["Ga", 0.1667, 0.1667, 0.448], ["Ga", 0.3333, 0.5, 0.448], ["Ga", 0.5, 0.8333, 0.448], ["Ga", 0.5, 0.3333, 0.448], ["Ga", 0.6667, 0.6667, 0.448], ["Ga", 0.8333, 1.0, 0.448], ["Ga", 0.6667, 0.1667, 0.448], ["Ga", 0.8333, 0.5, 0.448], ["Ga", 0.0, 0.8333, 0.448], ["Ga", 1.0, 0.3333, 0.448], ["N", 0.0, 0.5, 0.4339], ["N", 0.1667, 0.8333, 0.4339], ["N", 0.0, 0.0, 0.4339], ["N", 0.1667, 0.3333, 0.4339], ["N", 0.3333, 0.6667, 0.4339], ["N", 0.3333, 0.1667, 0.4339], ["N", 0.5, 0.5, 0.4339], ["N", 0.6667, 0.8333, 0.4339], ["N", 0.5, 0.0, 0.4339], ["N", 0.6667, 0.3333, 0.4339], ["N", 0.8333, 0.6667, 0.4339], ["N", 0.8333, 0.1667, 0.4339], ["Ga", 0.0, 0.5, 0.3906], ["Ga", 0.1667, 0.8333, 0.3906], ["Ga", 0.0, 0.0, 0.3906], ["Ga", 0.1667, 0.3333, 0.3906], ["Ga", 0.3333, 0.6667, 0.3906], ["Ga", 0.3333, 0.1667, 0.3906], ["Ga", 0.5, 0.5, 0.3906], ["Ga", 0.6667, 0.8333, 0.3906], ["Ga", 0.5, 0.0, 0.3906], ["Ga", 0.6667, 0.3333, 0.3906], ["Ga", 0.8333, 0.6667, 0.3906], ["Ga", 0.8333, 0.1667, 0.3906], ["N", 0.1667, 0.6667, 0.3765], ["N", 0.3333, 1.0, 0.3765], ["N", 0.1667, 0.1667, 0.3765], ["N", 0.3333, 0.5, 0.3765], ["N", 0.5, 0.8333, 0.3765], ["N", 0.5, 0.3333, 0.3765], ["N", 0.6667, 0.6667, 0.3765], ["N", 0.8333, 1.0, 0.3765], ["N", 0.6667, 0.1667, 0.3765], ["N", 0.8333, 0.5, 0.3765], ["N", 0.0, 0.8333, 0.3765], ["N", 1.0, 0.3333, 0.3765], ["H", 0.3333, 1.0, 0.3539], ["H", 0.1667, 0.1667, 0.3539], ["H", 0.3333, 0.5, 0.3539], ["H", 0.5, 0.8333, 0.3539], ["H", 0.6667, 0.6667, 0.3539], ["H", 0.6667, 0.1667, 0.3539], ["H", 0.8333, 0.5, 0.3539], ["H", 0.0, 0.8333, 0.3539], ["H", 1.0, 0.3333, 0.3539], ["Ga", 0.0, 0.4982, 0.0067], ["Ga", 0.1663, 0.8351, 0.0039], ["Ga", 0.9968, 0.9965, 0.9999], ["Ga", 0.1695, 0.3311, 0.997], ["Ga", 0.3316, 0.6649, 0.9998], ["Ga", 0.3324, 0.1673, 0.9973], ["Ga", 0.5002, 0.4977, 0.9969], ["Ga", 0.663, 0.8294, 1.0], ["Ga", 0.4949, 0.9955, 0.001], ["Ga", 0.6613, 0.3274, 0.9986], ["Ga", 0.83, 0.6635, 0.0013], ["Ga", 0.8254, 0.1561, 0.9979], ["N", 0.1644, 0.6651, 0.016], ["N", 0.3342, 0.0044, 0.0151], ["N", 0.1656, 0.1649, 0.0132], ["N", 0.3334, 0.4974, 0.0125], ["N", 0.496, 0.8308, 0.015], ["N", 0.4991, 0.3332, 0.0136], ["N", 0.6631, 0.6618, 0.0138], ["N", 0.8309, 0.9962, 0.0146], ["N", 0.6647, 0.1639, 0.0135], ["N", 0.8299, 0.4944, 0.0139], ["N", 0.9951, 0.8295, 0.0152], ["N", 0.9983, 0.3279, 0.0118], ["Ga", 0.1681, 0.6677, 0.0587], ["Ga", 0.3348, 0.0026, 0.0576], ["Ga", 0.1673, 0.1664, 0.0564], ["Ga", 0.334, 0.4994, 0.0562], ["Ga", 0.4998, 0.8333, 0.0574], ["Ga", 0.4993, 0.3334, 0.0564], ["Ga", 0.6649, 0.6656, 0.0569], ["Ga", 0.8329, 0.9992, 0.0571], ["Ga", 0.6666, 0.1665, 0.0567], ["Ga", 0.831, 0.499, 0.0579], ["Ga", 0.9988, 0.8334, 0.0578], ["Ga", 0.0001, 0.33, 0.057], ["N", 0.0, 0.5, 0.0716], ["N", 0.1667, 0.8333, 0.0716], ["N", 0.0, 0.0, 0.0716], ["N", 0.1667, 0.3333, 0.0716], ["N", 0.3333, 0.6667, 0.0716], ["N", 0.3333, 0.1667, 0.0716], ["N", 0.5, 0.5, 0.0716], ["N", 0.6667, 0.8333, 0.0716], ["N", 0.5, 0.0, 0.0716], ["N", 0.6667, 0.3333, 0.0716], ["N", 0.8333, 0.6667, 0.0716], ["N", 0.8333, 0.1667, 0.0716], ["Ga", 0.0, 0.5, 0.1148], ["Ga", 0.1667, 0.8333, 0.1148], ["Ga", 0.0, 0.0, 0.1148], ["Ga", 0.1667, 0.3333, 0.1148], ["Ga", 0.3333, 0.6667, 0.1148], ["Ga", 0.3333, 0.1667, 0.1148], ["Ga", 0.5, 0.5, 0.1148], ["Ga", 0.6667, 0.8333, 0.1148], ["Ga", 0.5, 0.0, 0.1148], ["Ga", 0.6667, 0.3333, 0.1148], ["Ga", 0.8333, 0.6667, 0.1148], ["Ga", 0.8333, 0.1667, 0.1148], ["N", 0.1667, 0.6667, 0.129], ["N", 0.3333, 1.0, 0.129], ["N", 0.1667, 0.1667, 0.129], ["N", 0.3333, 0.5, 0.129], ["N", 0.5, 0.8333, 0.129], ["N", 0.5, 0.3333, 0.129], ["N", 0.6667, 0.6667, 0.129], ["N", 0.8333, 1.0, 0.129], ["N", 0.6667, 0.1667, 0.129], ["N", 0.8333, 0.5, 0.129], ["N", 0.0, 0.8333, 0.129], ["N", 1.0, 0.3333, 0.129], ["Ga", 0.1667, 0.6667, 0.1722], ["Ga", 0.3333, 1.0, 0.1722], ["Ga", 0.1667, 0.1667, 0.1722], ["Ga", 0.3333, 0.5, 0.1722], ["Ga", 0.5, 0.8333, 0.1722], ["Ga", 0.5, 0.3333, 0.1722], ["Ga", 0.6667, 0.6667, 0.1722], ["Ga", 0.8333, 1.0, 0.1722], ["Ga", 0.6667, 0.1667, 0.1722], ["Ga", 0.8333, 0.5, 0.1722], ["Ga", 0.0, 0.8333, 0.1722], ["Ga", 1.0, 0.3333, 0.1722], ["N", 0.0, 0.5, 0.1864], ["N", 0.1667, 0.8333, 0.1864], ["N", 0.0, 0.0, 0.1864], ["N", 0.1667, 0.3333, 0.1864], ["N", 0.3333, 0.6667, 0.1864], ["N", 0.3333, 0.1667, 0.1864], ["N", 0.5, 0.5, 0.1864], ["N", 0.6667, 0.8333, 0.1864], ["N", 0.5, 0.0, 0.1864], ["N", 0.6667, 0.3333, 0.1864], ["N", 0.8333, 0.6667, 0.1864], ["N", 0.8333, 0.1667, 0.1864], ["Ga", 0.0, 0.5, 0.2297], ["Ga", 0.1667, 0.8333, 0.2297], ["Ga", 0.0, 0.0, 0.2297], ["Ga", 0.1667, 0.3333, 0.2297], ["Ga", 0.3333, 0.6667, 0.2297], ["Ga", 0.3333, 0.1667, 0.2297], ["Ga", 0.5, 0.5, 0.2297], ["Ga", 0.6667, 0.8333, 0.2297], ["Ga", 0.5, 0.0, 0.2297], ["Ga", 0.6667, 0.3333, 0.2297], ["Ga", 0.8333, 0.6667, 0.2297], ["Ga", 0.8333, 0.1667, 0.2297], ["N", 0.1667, 0.6667, 0.2438], ["N", 0.3333, 1.0, 0.2438], ["N", 0.1667, 0.1667, 0.2438], ["N", 0.3333, 0.5, 0.2438], ["N", 0.5, 0.8333, 0.2438], ["N", 0.5, 0.3333, 0.2438], ["N", 0.6667, 0.6667, 0.2438], ["N", 0.8333, 1.0, 0.2438], ["N", 0.6667, 0.1667, 0.2438], ["N", 0.8333, 0.5, 0.2438], ["N", 0.0, 0.8333, 0.2438], ["N", 1.0, 0.3333, 0.2438], ["H", 0.3333, 1.0, 0.2664], ["H", 0.1667, 0.1667, 0.2664], ["H", 0.3333, 0.5, 0.2664], ["H", 0.5, 0.8333, 0.2664], ["H", 0.6667, 0.6667, 0.2664], ["H", 0.6667, 0.1667, 0.2664], ["H", 0.8333, 0.5, 0.2664], ["H", 0.0, 0.8333, 0.2664], ["H", 1.0, 0.3333, 0.2664], ["O", 0.1705, 0.9981, 0.7129], ["O", 0.9682, 0.2582, 0.8953], ["O", 0.6999, 0.2713, 0.8509], ["Y", 0.8536, 0.5107, 0.7434], ["O", 0.6303, 0.275, 0.7659], ["O", 0.7352, 0.694, 0.8226], ["O", 0.3546, 0.8424, 0.7092], ["O", 0.2935, 0.6676, 0.9615], ["O", 0.8553, 0.2088, 0.6603], ["O", 0.7373, 0.9111, 0.7789], ["Y", 0.778, 0.1441, 0.8728], ["Hf", 0.5144, 0.5574, 0.8188], ["O", 0.9947, 0.1887, 0.712], ["O", 0.7587, 0.965, 0.8413], ["Y", 0.5052, 0.0387, 0.7556], ["O", 0.8869, 0.4939, 0.7905], ["Hf", 0.4955, 0.3316, 0.7499], ["Hf", 0.8651, 0.0514, 0.7444], ["O", 0.3551, 0.6825, 0.664], ["O", 0.4998, 0.6897, 0.7899], ["O", 0.1761, 0.8241, 0.6614], ["O", 0.4767, 0.5128, 0.6584], ["Hf", 0.2725, 0.886, 0.8193], ["O", 0.111, 0.7023, 0.9155], ["Y", 0.3392, 0.0159, 0.6853], ["Y", 0.6569, 0.7014, 0.755], ["O", 0.1328, 0.5333, 0.8652], ["O", 0.8237, 0.4794, 0.9037], ["O", 0.5078, 0.4866, 0.9552], ["Y", 0.759, 0.7954, 0.8726], ["O", 0.4515, 0.8193, 0.9104], ["O", 0.3157, 0.996, 0.9119], ["Hf", 0.5898, 0.868, 0.8137], ["O", 0.6287, 0.1187, 0.9097], ["O", 0.0159, 0.0387, 0.7655], ["Y", 0.5889, 0.4316, 0.6816], ["O", 0.0403, 0.6908, 0.7219], ["O", 0.1743, 0.8533, 0.9643], ["Y", 0.7767, 0.2714, 0.8039], ["O", 0.7843, 0.6268, 0.6606], ["Hf", 0.3323, 0.3523, 0.9273], ["O", 0.2983, 0.9165, 0.7745], ["Y", 0.1347, 0.3293, 0.8639], ["O", 0.3386, 0.0713, 0.8373], ["Y", 0.9407, 0.0801, 0.8094], ["O", 0.9723, 0.8666, 0.8913], ["Hf", 0.1662, 0.6842, 0.6922], ["O", 0.3753, 0.3648, 0.7123], ["O", 0.8739, 0.1876, 0.7742], ["Y", 0.3599, 0.6736, 0.8742], ["O", 0.5208, 0.9972, 0.6622], ["O", 0.6472, 0.0054, 0.7204], ["Hf", 0.6371, 0.9561, 0.9337], ["O", 0.3537, 0.1919, 0.957], ["O", 0.5261, 0.385, 0.8373], ["Y", 0.1845, 0.0102, 0.8766], ["O", 0.6372, 0.8192, 0.9609], ["O", 0.0696, 0.8308, 0.8052], ["O", 0.037, 0.5228, 0.6617], ["O", 0.3372, 0.2047, 0.777], ["Hf", 0.018, 0.6102, 0.878], ["Hf", 0.4894, 0.1535, 0.9308], ["Hf", 0.8864, 0.6609, 0.8079], ["O", 0.8603, 0.7018, 0.7652], ["O", 0.3225, 0.4729, 0.8961], ["O", 0.1511, 0.7948, 0.8572], ["O", 0.8559, 0.5681, 0.8493], ["O", 0.6732, 0.5967, 0.8957], ["O", 0.3357, 0.1842, 0.6608], ["O", 0.5475, 0.4871, 0.7785], ["Hf", 0.6731, 0.4162, 0.869], ["O", 0.1755, 0.319, 0.956], ["Hf", 0.0057, 0.3505, 0.6878], ["O", 0.6514, 0.3248, 0.9578], ["Hf", 0.6835, 0.4994, 0.9331], ["O", 0.5874, 0.0382, 0.7989], ["O", 0.0148, 0.012, 0.6601], ["Hf", 0.3305, 0.237, 0.8193], ["O", 0.4808, 0.9895, 0.9594], ["Y", 0.8608, 0.8268, 0.6815], ["O", 0.9355, 0.2453, 0.8339], ["O", 0.1769, 0.3513, 0.6633], ["Hf", 0.5326, 0.8453, 0.6908], ["Hf", 0.2942, 0.811, 0.9366], ["O", 0.3946, 0.8132, 0.8325], ["O", 0.9913, 0.9821, 0.9597], ["Y", 0.6837, 0.1864, 0.6901], ["Y", 0.0003, 0.8175, 0.9366], ["O", 0.187, 0.1885, 0.9026], ["O", 0.6506, 0.3085, 0.6579], ["O", 0.7746, 0.9665, 0.9037], ["O", 0.5037, 0.6757, 0.7138], ["O", 0.1798, 0.5142, 0.7086], ["O", 0.6629, 0.5009, 0.7258], ["O", 0.8594, 0.3605, 0.7116], ["O", 0.8073, 0.1211, 0.958], ["O", 0.5182, 0.3246, 0.9062], ["Y", 0.1668, 0.1687, 0.6922], ["Y", 0.9871, 0.142, 0.9306], ["O", 0.5397, 0.7012, 0.8504], ["O", 0.8269, 0.6458, 0.9601], ["O", 0.5004, 0.1819, 0.7154], ["O", 0.1351, 0.1374, 0.838], ["Y", 0.0894, 0.8881, 0.7553], ["Hf", 0.3512, 0.5147, 0.6909], ["O", 0.3111, 0.4112, 0.826], ["O", 0.6791, 0.846, 0.6622], ["O", 0.8065, 0.8633, 0.723]]}, "definitions": "The barrier for holes is the channel's valence edge less the insulator's, and that for electrons is the insulator's conduction edge less the channel's. By our own rule, the glass's valence edge passes over one filled level for every 20 anions, which in oxides usually puts it 0.2 to 0.7 eV under the highest, and with nitrogen can put it further. Its conduction edge passes over up to as many empty levels that are spread over fewer than ten atoms.", "run_times": ["r²SCAN and HSE06 on the channel's crystal (4 atoms): 11 s on 16 vCPUs (Intel Xeon).", "melt, quench and vibrations of the glass with PET-MAD, 6 runs (99 atoms): 831 to 927 s each on 4 vCPUs (Intel Xeon).", "r²SCAN relaxation of the glass in the DFT code, 6 runs (99 atoms): 112 to 301 s each on 16 vCPUs (AMD EPYC, Intel Xeon).", "levels of the glass in the DFT code, once with HSE06 and twice with dielectric-dependent PBE0, 6 runs (99 atoms): 342 to 863 s each on 16 vCPUs (AMD EPYC, Intel Xeon).", "melt and quench of the insulator on the channel with PET-MAD, 10 runs (276 atoms): 702 to 2,111 s each on 16 vCPUs (AMD EPYC, Intel Xeon).", "r²SCAN relaxation of the stack in the DFT code, 10 runs (366 atoms): 474 to 1,576 s each on 16 vCPUs (AMD EPYC, Intel Xeon)."]}